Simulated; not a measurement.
{"formula": "Sr2Mg5Zn12", "space_group": "R-3m", "property": "orbital make-up of the electronic states", "method": {"name": "r²SCAN, with Löwdin's projections of the states", "program": "our DFT code", "known_error": "In our tests on 61 crystals, our DFT code and VASP agreed within 0.05 eV on a centre and 1 point on a share nine times in ten, but another choice of orbitals often changes a share by 10 to 60% of itself, and typically moves a centre by 0.1 eV, or by 0.3 for an early metal's d and 0.7 for a metal's p."}, "notes": ["Our DFT code projects the states on free atoms' orbitals, made orthogonal by Löwdin's method, and our own script averages over energy, so counts and shares are approximate.", "A shell's centre is the mean energy of the middle 80% of its filled states, over all its element's atoms, and its marks are the means around their 10% and 90% points. Its count includes its share of the bonds, so a formally empty shell has one too.", "In our tests against measurement (in arXiv:1505.05245 and arXiv:2007.11150), r²SCAN put the d states of Zn and Cd 1.6 to 3.2 eV too high.", "Energies are from the Fermi level, and states are counted down to −17 eV. A shell may have gaps between its marks, so its centre is a mean and needn't be a level. Weight in a distant band can pull a mark far out, and the centre too.", "Densities of states are of both spins, and are converged to about 5%, except beside narrow peaks and in dips. Those at the Fermi level are averaged over about 0.1 eV, so beside a steep edge they take in its tail.", "The empty d shell of Sr is projected on for the shares, and not for the counts.", "The d shell of Sr is wide enough to take in part of the neighbours' states, so its weight at the Fermi level can be too high."], "caution": "Some of these results are doubtful; see the notes after them.", "structure": {"cell": {"a": 9.384, "c": 13.978}, "sites": [["Sr", "6c", 0, 0, 0.3445], ["Mg", "6c", 0, 0, 0.0994], ["Mg", "9d", 0.5, 0, 0.5], ["Zn", "18f", 0.2864, 0, 0], ["Zn", "18h", 0.1601, 0.8399, 0.4888]], "relaxed_in": "r²SCAN", "starting_structure": "a calculated one from the Alexandria database"}, "values": {"filled_shells": {"Zn 3d": {"electrons_per_atom": 10.0, "centre_eV": -7.44, "lower_mark_eV": -7.8, "upper_mark_eV": -7.1}}, "states_at_the_fermi_level_per_eV_per_atom": 0.33, "mean_states_per_eV_per_atom_in_ranges_from_the_fermi_level": {"−1.5 to 0 eV": 0.38, "−0.3 to 0 eV": 0.38, "0 to 0.3 eV": 0.28, "0 to 1.5 eV": 0.28}, "shares_at_the_fermi_level_percent": {"Sr 4d": 26, "Zn 3d": 1, "the rest": 73}, "states_at_the_fermi_level_per_eV_per_atom_of_its_element": {"Sr 4d": 0.81, "Zn 3d": 0.005}}, "ground_state": {"method": "r²SCAN", "program": "our DFT code", "energy_above_hull_meV_per_atom": 57, "magnetic_order": "none"}, "notes_on_the_results": {"notes": ["Within 1.5 eV of the Fermi level the density of states, per eV and atom and averaged over about 0.1 eV, is highest (0.46) at −0.45 eV. Within 1.5 eV of the Fermi level it is lowest (0.23) at +0.90 eV.", "The rest of the states lies in shells that aren't named, such as most elements' outer s, or in no orbital, as between the atoms. At the Fermi level it is so large that the named shells are a poor description. Most metals' empty p shells aren't projected on, so their neighbours' counts and shares take in part of that weight."]}, "run_times": {"this_property": ["Our DFT code, r²SCAN single point with density of states, 2 runs (19 atoms, 5×5×5 k-mesh, 10×10×10 k-mesh for the density of states): 24 to 28 s each on 16 vCPUs (AMD EPYC).", "Of these, the runs added for the analysis of the shells (methods run: r²SCAN) used 6.4 vCPU-minutes.", "Of these, the runs added for the analysis of the Fermi level (methods run: r²SCAN) used 7.5 vCPU-minutes.", "A calculation may also rest on runs that weren't added for it."]}}